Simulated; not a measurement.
{"formula": "Sc2HfZr4Ti", "space_group": "P4/mmm", "property": "magnetic ground state among collinear orders", "method": {"name": "r²SCAN", "program": "dft", "known_error": "On metals with no moment on V to Ni or in an f shell in our tests, it told rightly whether a magnet has a net moment or is an antiferromagnet in 4 of 7, gave moments to 7 of 18 that have no magnetic order, and made weak magnets' moments several times too large. Its competing phases and elements may have used any of our builds. Put on one zero, their energies agreed within 0.13 meV per atom in nine of ten, but about one magnetic run in fifty ended in another state."}, "notes": ["The moments are spins alone, and a site's is that within a sphere whose radius is about 0.4 of its atom's shortest bond.", "The values with spin–orbit coupling rest on a further run, with no atom moved and the spins started along c. All the others leave it out.", "r²SCAN can give a metal moments that are too large, or that the real one lacks, and can choose the wrong order."], "caution": "Some of these results are doubtful; see the notes after them.", "structure": {"cell": {"a": 4.503, "c": 8.957}, "sites": [["Sc", "1a", 0, 0, 0], ["Sc", "1d", 0.5, 0.5, 0.5], ["Hf", "1b", 0, 0, 0.5], ["Zr", "4i", 0, 0.5, 0.2482], ["Ti", "1c", 0.5, 0.5, 0]], "relaxed_in": "r²SCAN", "starting_structure": "a calculated one from the Alexandria database"}, "values": {"magnetic_order": "antiferromagnetic", "kind_of_order_is_decided_in_this_method": true, "net_moment_μB_per_formula_unit": 0.0, "site_moments_μB": {"Zr": [0.24, -0.24, 0.0], "Ti": [1.14, -1.14]}, "with_spin_orbit": {"sizes_of_spin_moments_μB": {"Zr": {"from": 0.0, "to": 0.24}, "Ti": 1.12}}, "without_it_on_the_same_k_points": {"sizes_of_spin_moments_μB": {"Zr": {"from": 0.0, "to": 0.24}, "Ti": 1.12}}, "list_of_orders": [{"order": "the ground state's order (spins opposed in half of the Ti–Ti pairs at 4.51 Å and all at 8.88 Å)", "energy_meV_per_magnetic_atom": -30}, {"order": "spins opposed in half of the Ti–Ti pairs at 4.51 Å and none at 8.88 Å", "energy_meV_per_magnetic_atom": -24}, {"order": "spins opposed in all of the Ti–Ti pairs at 4.51 Å and none at 8.88 Å (0.9 μB on Ti)", "energy_meV_per_magnetic_atom": -8.7}, {"order": "spins opposed in all of the Ti–Ti pairs at 4.51 Å and all at 8.88 Å (0.6 μB on Ti)", "energy_meV_per_magnetic_atom": -2.5}, {"order": "parallel spins (0.6 μB on Ti)", "energy_meV_per_magnetic_atom": 0}]}, "ground_state": {"method": "r²SCAN", "program": "dft", "energy_above_hull_meV_per_atom": 109}, "notes_on_the_results": {"notes": ["By their coarse meshes of k-points, the list's energies can be several meV off.", "Spins are opposed in half of the Ti–Ti pairs at 4.50 Å and in all at 6.37 Å. The spins form alternating (101) layers, 4.0 Å apart.", "This is the lowest state found from eight collinear starts. The list's distances and energies, per Ti, are from rougher runs with fewer k-points, on the structure relaxed from parallel spins. With the two compared states relaxed and with the full k-points, this state lies 45 meV per Ti below parallel spins. The list leaves out the state without moments, which lies at +6.2.", "In its magnetic order, a distortion shifts atoms by up to 0.02 Å, which is averaged out in the structure that is given."]}}